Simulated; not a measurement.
{"formula": "CoAl", "space_group": "Pm-3m", "property": "the elastic constants, and the bulk, shear and Young's moduli, in a hybrid", "method": {"name": "small strains in a hybrid, starting from the crystal as relaxed in B3LYP", "program": "dft", "run_in": "B3LYP", "in_general": "The crystal is strained slightly along each independent direction, in the hybrid that relaxed it and its own magnetic order. Each cell's atoms are relaxed on a coarse k-mesh, and r²SCAN's change of stress on a fine one corrects for that, except in a magnetic or correlated insulator, or where a strain nearly closes r²SCAN's gap. The moduli are Hill's means at 0 K. The DFT code relaxes the crystal and each strained cell's atoms, and gives the stresses. Our own scripts combine them and fit the constants.", "caveats": ["Those differ slightly, which adds to the error of any difference between the runs, and can by itself fail a check."]}, "caution": "Some of these results are doubtful; see the notes after them.", "structure": {"cell": {"a": 2.87}, "sites": [["Co", "1a", 0, 0, 0], ["Al", "1b", 0.5, 0.5, 0.5]], "relaxed_in": "B3LYP", "starting_structure": "a calculated one from the Open Quantum Materials Database"}, "values": {"bulk_modulus_in_GPa": 129, "shear_modulus_in_GPa": 117, "Young's_modulus_in_GPa": 269}, "notes_on_the_results": {"notes": ["The DFT code strained the relaxed crystal in B3LYP. Its largest moment is 1.02 μB. Its stresses are corrected for a coarse k-mesh by runs of r²SCAN. r²SCAN has next to no gap there, so that correction is rough. With unscreened exchange a metal's shear constants may be further off. HSE06 is poor for d metals. In a magnetic alloy or element, B3LYP has several states of the d orbitals, and one of lower symmetry may lie below this one. In our tests in HSE06 one did in four of eight such metals, by 0.04 to 0.21 eV per atom.", "Elastic constants in GPa (atoms relaxed under strains of about 2%, averaged over magnetic domains): C₁₁ = 266, C₁₂ = 60.8, C₄₄ = 128.", "A polycrystal, by Hill's mean: bulk modulus 129 GPa, shear modulus 117 GPa, Young's modulus 269 GPa, Poisson's ratio 0.15.", "With 864 k-points on the coarse mesh in place of 512, the bulk and shear moduli are 128 and 116 GPa, and single strains' stiffnesses move by up to 6%.", "Held at the hybrid's lattice and not its own, and with its atoms relaxed, r²SCAN gives a bulk modulus of 146 GPa and a shear modulus of 124 GPa."], "on_the_method": {"caveats": ["The DFT code strained the relaxed crystal in B3LYP. Its largest moment is 1.02 μB. Its stresses are corrected for a coarse k-mesh by runs of r²SCAN.", "With 864 k-points on the coarse mesh in place of 512, the bulk and shear moduli are 128 and 116 GPa, and single strains' stiffnesses move by up to 6%.", "r²SCAN has next to no gap there, so that correction is rough. With unscreened exchange a metal's shear constants may be further off. HSE06 is poor for d metals. In a magnetic alloy or element, B3LYP has several states of the d orbitals, and one of lower symmetry may lie below this one. In our tests in HSE06 one did in four of eight such metals, by 0.04 to 0.21 eV per atom."]}}, "run_times": {"this_calculation": ["r²SCAN relaxation in a fixed cell for the elastic constants, 10 runs (4 atoms, 8,100 k-points, spin-polarised, 1 step): 14 to 77 s each on 16 vCPUs, summing to 6.2 min.", "B3LYP relaxation in a fixed cell for the elastic constants, 5 runs (4 atoms, 512 k-points, spin-polarised, 1 step): 2.4 to 5.1 min each on 16 vCPUs, summing to 18 min.", "r²SCAN single point for the elastic constants, 18 runs (4 atoms, spin-polarised): from 5 s (512 k-points) to 10 s (864 k-points) on 4 vCPUs (AMD EPYC), summing to 2.3 min.", "r²SCAN single point for the elastic constants, 10 runs (4 atoms, 8,100 k-points, spin-polarised): 8 to 29 s each on 16 vCPUs, summing to 3.4 min.", "B3LYP single point for the elastic constants, 4 runs (4 atoms, 864 k-points, spin-polarised): 4.2 to 9.6 min each on 16 vCPUs, summing to 23 min.", "Together these used 13 vCPU-hours."]}}